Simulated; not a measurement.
{"formula": "La2AgAs", "space_group": "Cmcm", "property": "Bader charges", "method": {"name": "r²SCAN+rVV10, with Bader's analysis of the density", "program": "our DFT code", "known_error": "In our tests on over 100 crystals, our DFT code's and VASP's mean charges of an element differed by 0.01 e in the median, and by about 0.3 e at most, in perchlorates, where our DFT code's match a calculation with all the electrons."}, "notes": ["A Bader charge is not an oxidation state: in a salt it's usually smaller, and in an alloy it also counts how the atoms share the space.", "Our own script averages the atoms' charges, and gives any maximum of the density on a bond between two like atoms of a non-metal or metalloid to those atoms.", "Electrons between the atoms, as in an electride, count as an atom's unless the density has a maximum there."], "caution": "The crystal's structure or ground state is in some doubt; see the notes after the results.", "structure": {"cell": {"a": 4.166, "b": 19.439, "c": 5.895}, "sites": [["La", "4c", 0, 0.0785, 0.25], ["La", "4c", 0, 0.302, 0.25], ["Ag", "4c", 0, 0.4613, 0.25], ["As", "4c", 0, 0.6901, 0.25]], "relaxed_in": "r²SCAN+rVV10", "starting_structure": "a calculated one from the Open Quantum Materials Database"}, "values": {"mean_charges_e": {"La": 1.45, "Ag": -1.13, "As": -1.76}, "mean_basin_volumes_Å3": {"La": 25.9, "Ag": 34.5, "As": 33.2}}, "ground_state": {"method": "r²SCAN+rVV10", "program": "our DFT code", "energy_above_hull_meV_per_atom": 118, "magnetic_order": "ferromagnetic", "kind_of_order_is_decided_in_this_method": false}, "notes_on_the_results": {"notes": ["The remaining notes are on the crystal's structure and ground state.", "The magnetic order is undecided, since a rougher run with opposed spins, which are slight within the atomic spheres, ended near or below parallel spins and wasn't followed up. DFT often gives a metal weak moments that the real one lacks, so this one's may not be real."]}, "run_times": {"this_property": ["Our DFT code, r²SCAN+rVV10 single point with Bader charges (8 atoms, 400 k-points, spin-polarised): 60 s on 16 vCPUs (Intel Xeon)."]}}